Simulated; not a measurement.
{"reaction": "Si(NMe2)4 + H2O → Si(NMe2)3(OH) + HNMe2", "what": "Exchange of NMe2 in tetrakis(dimethylamino)silane with H2O, in the gas", "ligands": {"NMe2": "dimethylamido", "OH": "hydroxo"}, "about": "Each species is calculated as one uncharged molecule in vacuum, in its lowest form found, whatever its form in a real solid, liquid or vapour. Molecules are chosen to fill series, and some have never been made.", "series": ["Exchange of NMe2 in M(NMe2)4 with H2O, in the gas", "Exchange of X in Si(NMe2)3X with H2O, in the gas", "Exchange of X in SiX4 with H2O, in the gas", "Exchange of NMe2 in Si(NMe2)3Z with H2O, in the gas", "Exchange of NMe2 in Si(NMe2)Z3 with H2O, in the gas", "Exchange of NMe2 in Si(NMe2)4 with a co-reactant, in the gas"], "method": {"program": "The DFT code, in Gaussian basis sets, with all electrons and scalar relativity (X2C).", "structures": "Shapes, conformers and spins were searched with the learned potential OrbMol-v2. The lowest few of each spin were then relaxed in PBE0-D3(BJ), which also gave the harmonic vibrations. That used x2c-TZVPPall on C and H, and the energies' basis on other atoms.", "energies": "Single points on those structures, each with a search for lower electronic states, in x2c-TZVPPall (quadruple zeta from K on) with added diffuse functions, and with no counterpoise correction. Open shells are unrestricted, and so is a singlet where that lowers it. Each species has the spin that is lowest in ωB97M-V, which is the main method. ωB97M(2) is a double hybrid.", "CCSD(T)": "On restricted Hartree–Fock orbitals, in x2c-TZVPPall, plus MP2's change on going to x2c-QZVPPall with added diffuse functions. Hf to Hg instead have cc-pwCVTZ-PP and cc-pwCVQZ-PP, with core potentials. The valence is correlated, with any shells just under it, and the rest is frozen. It isn't extrapolated to a complete basis.", "thermal_terms": "An ideal gas at 1 bar, of rigid rotors with PBE0-D3(BJ)'s unscaled harmonic vibrations. The entropy of modes under about 100 cm⁻¹ is damped by Grimme's formula. Only one conformer counts, so entropies and free energies of floppy molecules are rough. All the methods share these terms, and the spin–orbit shift.", "charges_and_bond_orders": "Intrinsic charges and spin populations come from the DFT code's own form of intrinsic atomic orbitals, and bond orders are Wiberg–Mayer indices in similar orbitals.", "spin_orbit_coupling": "Only degenerate radicals' first-order lowering is counted, from their PBE0 orbitals, or for a free atom from the DFT code's built-in PBE atom."}, "check_against_measurements": "This reaction counts as unchecked, as the check had too few cases like it. On 30 measured exchange enthalpies (nearly all the mean, per ligand, of replacing all of a centre's halides, methyls or hydrides with HF or water), ωB97M-V is off by a mean of 5 kJ/mol (11%), and passes the marks that were set beforehand.", "check_of_the_search": "Of 139 random reactions that were searched again, with 2.5 times the effort and other random starts, 0 of 263 species and 2 of 32 saddles came out over 4 kJ/mol lower. The largest fall in a barrier was 41 kJ/mol (13%). The reaction enthalpies moved by a mean of 0.1 kJ/mol (0.04%). That leaves out 1 whose repeat hadn't ended.", "products_less_reactants": {"enthalpy_at_298_K_kJ_per_mol": {"ωB97M-V": -39.9, "PBE0-D3(BJ)": -38.4, "r²SCAN-D4": -44.9, "ωB97M(2)": -40.3, "CCSD(T)": -40.0}, "agreement": "The 5 values agree on its sign. They span 7 kJ/mol, or 16% of ωB97M-V's.", "its_parts_kJ_per_mol": {"ωB97M-V electronic energy": -42.6, "spin–orbit shift": 0.0, "PBE0-D3(BJ) zero-point energy": 5.9, "heating to 298 K": -3.2}, "PBE0-D3(BJ)_entropy_at_298_K_J_per_mol_K": 46, "ωB97M-V_Gibbs_energy_at_1_bar_kJ_per_mol": {"298 K": -54, "500 K": -63, "700 K": -72}, "D3(BJ)_dispersion's_part_of_PBE0's_value_kJ_per_mol": 16.7}, "barrier": {"path": "One step, in the reactant's spin, in which one molecule of the co-reactant binds to the centre, and passes a hydrogen to the leaving ligand's donor atom. No other mechanism was searched, and one may be faster. Any complex of the two reactants isn't calculated here. Where a Lewis acid meets a base such as NH3 or H2O, the barrier from their complex can be higher by 100 kJ/mol or more.", "search": "It's the lowest found in 40 tries with the learned potential OrbMol-v2, refined in PBE0-D3(BJ). Only the potential's own saddle, which lies close by, was followed downhill to both sides.", "check_against_measurements": "This kind of step is unchecked, as the check had no such case. A check on 9 measured activation energies (of β-hydride elimination from alkyls of B, Al and Ga, and of the decay of SiH4, Si2H6 and GeH4) missed its marks, as only 5 gave a saddle in PBE0. With ωB97M-V added for such saddles, 9 of the same cases give one, and ωB97M-V is off by a mean of 10 kJ/mol (6.3%), and most on Si2H6, whose saddle lies under its products. Its changes between like molecules are 83% off, and too few are clear for a verdict.", "from_the_separate_reactants_to_the_saddle_without_tunnelling": {"enthalpy_at_298_K_kJ_per_mol": {"ωB97M-V": 100.0, "PBE0-D3(BJ)": 96.3, "r²SCAN-D4": 88.4, "ωB97M(2)": 101.0, "CCSD(T)": 102.3}, "agreement": "The 5 values agree on its sign. They span 14 kJ/mol, or 14% of ωB97M-V's.", "its_parts_kJ_per_mol": {"ωB97M-V electronic energy": 102.4, "spin–orbit shift": 0.0, "PBE0-D3(BJ) zero-point energy": 5.0, "heating to 298 K": -7.3}, "PBE0-D3(BJ)_entropy_at_298_K_J_per_mol_K": -163, "ωB97M-V_Gibbs_energy_at_1_bar_kJ_per_mol": {"298 K": 148, "500 K": 181, "700 K": 213}, "D3(BJ)_dispersion's_part_of_PBE0's_value_kJ_per_mol": -14.7}, "saddle_in_PBE0-D3(BJ)": {"imaginary_wavenumber_cm⁻¹": 628, "breaking": [{"bond": "O–H", "length_Å": 1.29, "order": 0.34}, {"bond": "Si–N", "length_Å": 1.9, "order": 0.54}], "forming": [{"bond": "N–H", "length_Å": 1.178, "order": 0.5}, {"bond": "Si–O", "length_Å": 2.148, "order": 0.3}], "moving_hydrogen's_intrinsic_charge_e": 0.34, "centre's_intrinsic_charge_e": 1.46, "atoms_Å": "Si 0.000 0.000 0.000; C -1.235 -0.970 2.444; N -1.316 0.015 1.371; C -1.877 1.295 1.774; H -0.600 -0.641 3.268; H -0.827 -1.897 2.042; H -2.235 -1.168 2.840; H -2.842 1.143 2.265; H -2.032 1.915 0.890; H -1.222 1.837 2.459; C -0.532 0.711 -2.657; N -0.216 1.115 -1.312; C -0.077 2.543 -1.203; H -1.521 1.069 -2.985; H 0.201 1.125 -3.363; H -0.512 -0.372 -2.760; H -1.007 3.055 -1.489; H 0.171 2.826 -0.182; H 0.715 2.927 -1.862; C 1.442 1.097 2.264; N 1.238 0.918 0.858; C 2.430 1.280 0.130; H 1.719 2.137 2.491; H 2.257 0.467 2.661; H 0.551 0.869 2.840; H 2.300 1.106 -0.938; H 3.306 0.700 0.460; H 2.677 2.342 0.272; C 0.395 -2.592 -1.136; N 0.747 -1.543 -0.206; C 1.963 -1.898 0.489; H 0.286 -3.553 -0.614; H 1.184 -2.724 -1.890; H -0.547 -2.375 -1.627; H 2.221 -1.163 1.246; H 1.845 -2.870 0.987; H 2.814 -1.993 -0.200; O -1.800 -0.938 -0.702; H -1.935 -0.462 0.489; H -2.259 -0.399 -1.346"}}, "rates": {"method": "Transition-state theory for this one path, with no tunnelling or recrossing, for a free precursor molecule in 100 Pa of the co-reactant. It's capped where the step or its reverse would outrun the collisions of hard spheres 5 Å across. Where the two bind by over about 90 kJ/mol, most of the precursor can be held as their complex, and reacts more slowly than this. It's the forward rate alone, in the high-pressure limit, so a small molecule at a reactor's pressure can be far slower, and a surface far faster. The rates aren't checked against measurements, and an error of 10 kJ/mol changes one 8-fold at 300 °C. The methods share their entropies, whose error can be tenfold too, and isn't in the spread.", "200 °C": {"log10_of_the_rate_per_s": {"ωB97M-V": -9.5, "PBE0-D3(BJ)": -9.1, "r²SCAN-D4": -8.2, "ωB97M(2)": -9.6, "CCSD(T)": -9.8}, "spread_across_methods_in_powers_of_ten": 1.5, "in_ωB97M-V": {"set_by": "the saddle", "ΔH_kJ_per_mol": 100, "log10_of_the_prefactor_of_exp(−ΔH/RT)_per_s": 1.5}}, "300 °C": {"log10_of_the_rate_per_s": {"ωB97M-V": -7.5, "PBE0-D3(BJ)": -7.1, "r²SCAN-D4": -6.4, "ωB97M(2)": -7.6, "CCSD(T)": -7.7}, "spread_across_methods_in_powers_of_ten": 1.3, "in_ωB97M-V": {"set_by": "the saddle", "ΔH_kJ_per_mol": 100, "log10_of_the_prefactor_of_exp(−ΔH/RT)_per_s": 1.6}}, "400 °C": {"log10_of_the_rate_per_s": {"ωB97M-V": -6.0, "PBE0-D3(BJ)": -5.7, "r²SCAN-D4": -5.1, "ωB97M(2)": -6.1, "CCSD(T)": -6.2}, "spread_across_methods_in_powers_of_ten": 1.1, "in_ωB97M-V": {"set_by": "the saddle", "ΔH_kJ_per_mol": 101, "log10_of_the_prefactor_of_exp(−ΔH/RT)_per_s": 1.8}}}, "species": [{"species": "Si(NMe2)4", "name": "tetrakis(dimethylamino)silane", "formula": "C8H24N4Si", "spin": "singlet", "starts_relaxed": {"by the learned potential": 32, "by DFT, until clearly higher": 1}, "in_PBE0-D3(BJ)": {"bonds_to_the_centre": [{"ligand": "NMe2", "count": 4, "distances_Å": {"Si–N": 1.72}, "bond_order": 0.81, "relaxed_force_constant_N_per_m": 415, "ligand's_intrinsic_charge_e": -0.37}], "angles_degrees": {"N–Si–N": [104, 105, 112]}, "centre's_charge_e": {"intrinsic": 1.48, "Bader": 3.15}, "dipole_moment_D": 0.0, "highest_filled_level_eV": -5.83, "orbital_gap_eV": 5.56, "zero_point_energy_kJ_per_mol": 872.4, "entropy_at_298_K_J_per_mol_K": 561, "strongest_harmonic_infrared_bands_[cm⁻¹,km/mol]": [[1024, 586], [1240, 153], [1332, 280], [2972, 843], [3007, 400]], "atoms_Å": "Si 0.000 0.000 0.000; C -1.850 -1.029 1.787; N -0.995 0.062 1.402; C -1.257 1.271 2.139; H -1.769 -1.229 2.863; H -1.569 -1.940 1.259; H -2.910 -0.827 1.572; H -2.298 1.609 2.023; H -0.603 2.073 1.799; H -1.086 1.124 3.214; C -0.376 0.290 -2.747; N -0.830 0.545 -1.405; C -1.888 1.519 -1.343; H -1.187 -0.112 -3.369; H -0.014 1.203 -3.243; H 0.438 -0.435 -2.742; H -2.737 1.213 -1.968; H -2.251 1.626 -0.321; H -1.566 2.510 -1.694; C 2.005 0.993 1.662; N 1.346 1.000 0.383; C 2.079 1.722 -0.624; H 2.123 2.012 2.054; H 3.012 0.552 1.607; H 1.426 0.418 2.385; H 1.511 1.766 -1.553; H 3.053 1.261 -0.844; H 2.273 2.753 -0.303; C -0.372 -2.553 -1.054; N 0.478 -1.608 -0.380; C 1.659 -2.211 0.180; H -0.700 -3.365 -0.388; H 0.150 -3.024 -1.899; H -1.261 -2.056 -1.443; H 2.308 -1.451 0.614; H 1.422 -2.944 0.965; H 2.233 -2.738 -0.593"}}, {"species": "H2O", "name": "water", "formula": "H2O", "smiles": "O", "spin": "singlet"}, {"species": "Si(NMe2)3(OH)", "name": "tris(dimethylamino)(hydroxy)silane", "formula": "C6H19N3OSi", "spin": "singlet", "starts_relaxed": {"by the learned potential": 32, "by DFT, until clearly higher": 2}, "in_PBE0-D3(BJ)": {"bonds_to_the_centre": [{"ligand": "NMe2", "count": 3, "distances_Å": {"Si–N": 1.712}, "bond_order": 0.82, "relaxed_force_constant_N_per_m": 428, "ligand's_intrinsic_charge_e": -0.37}, {"ligand": "OH", "count": 1, "distances_Å": {"Si–O": 1.655}, "bond_order": 0.75, "relaxed_force_constant_N_per_m": 435, "ligand's_intrinsic_charge_e": -0.47}], "angles_degrees": {"N–Si–N": [106, 112, 114], "N–Si–O": [103, 109, 114]}, "centre's_charge_e": {"intrinsic": 1.57, "Bader": 3.18}, "dipole_moment_D": 1.22, "highest_filled_level_eV": -5.99, "orbital_gap_eV": 5.7, "zero_point_energy_kJ_per_mol": 692.0, "entropy_at_298_K_J_per_mol_K": 524, "strongest_harmonic_infrared_bands_[cm⁻¹,km/mol]": [[853, 273], [1028, 422], [2972, 330], [2981, 272], [3015, 303]], "atoms_Å": "Si 0.000 0.000 0.000; C -0.014 -1.964 1.916; N -0.373 -0.615 1.554; C -0.716 0.203 2.687; H -0.842 -2.465 2.434; H 0.228 -2.546 1.027; H 0.856 -1.990 2.588; H -0.939 1.221 2.368; H 0.101 0.248 3.422; H -1.597 -0.193 3.209; C -0.575 2.556 -0.917; N -1.005 1.373 -0.218; C -2.427 1.328 0.008; H -1.030 2.639 -1.914; H 0.508 2.550 -1.041; H -0.846 3.462 -0.358; H -2.698 0.423 0.553; H -2.996 1.345 -0.933; H -2.762 2.188 0.603; C 2.335 0.350 -1.479; N 1.649 0.388 -0.214; C 2.390 1.050 0.827; H 1.742 -0.191 -2.214; H 3.302 -0.160 -1.382; H 2.538 1.359 -1.871; H 3.368 0.575 0.976; H 1.850 1.001 1.774; H 2.573 2.111 0.600; O -0.245 -1.196 -1.117; H -1.152 -1.335 -1.383"}}, {"species": "HNMe2", "name": "dimethylamine", "formula": "C2H7N", "smiles": "CNC", "spin": "singlet"}], "run_times": ["search over shapes, conformers and spins, with the learned potential OrbMol-v2, 4 runs (3 to 37 atoms): 13 to 186 s each on 4 vCPUs (AMD EPYC).", "PBE0-D3(BJ) relaxations and vibrations, in the DFT code, 2 runs (30 to 37 atoms): 81 to 152 s each on 16 vCPUs (AMD EPYC).", "single points in four functionals, with PBE0's charges and bond orders, in the DFT code, 3 runs (30 to 40 atoms): 73 to 169 s each on 16 vCPUs (AMD EPYC).", "PBE0-D3(BJ) relaxations and vibrations, in the DFT code, 2 runs (3 to 10 atoms): 7 to 17 s each on 4 vCPUs (AMD EPYC).", "single points in four functionals, with PBE0's charges and bond orders, in the DFT code, 2 runs (3 to 10 atoms): 13 to 28 s each on 4 vCPUs (AMD EPYC).", "CCSD(T) in a triple-zeta basis, and MP2 in a quadruple-zeta one, in the DFT code, 3 runs (30 to 40 atoms): 38 to 96 s each on one H200.", "CCSD(T) in a triple-zeta basis, and MP2 in a quadruple-zeta one, in the DFT code (3 atoms): 3 s on 4 vCPUs (AMD EPYC).", "CCSD(T) in a triple-zeta basis, and MP2 in a quadruple-zeta one, in the DFT code (10 atoms): 11 s on 8 vCPUs (AMD EPYC).", "search for the saddle point, with the learned potential OrbMol-v2 (40 atoms): 1,134 s on 4 vCPUs (AMD EPYC).", "PBE0-D3(BJ) saddle search and vibrations, in the DFT code (40 atoms): 173 s on 16 vCPUs (AMD EPYC)."]}